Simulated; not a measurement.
{"formula": "Mn8Ge", "space_group": "Fmmm", "property": "magnetic ground state among collinear orders", "method": {"name": "r²SCAN", "program": "dft", "known_error": "On metals of V to Ni other than oxides and halides in our tests, it told rightly whether a magnet has a net moment or is an antiferromagnet in 82 of 96, made strong magnets' net moments 14% too large on average, and gave moments to 13 of 22 that have no magnetic order. Its competing phases and elements may have used one too. Put on one zero, their energies agreed within 0.13 meV per atom in nine of ten, but about one magnetic run in fifty ended in another state."}, "notes": ["The moments are spins alone, and a site's is that within a sphere whose radius is about 0.4 of its atom's shortest bond.", "A label such as Mn2 counts that element's sites, in the structure's order.", "r²SCAN can give a metal moments that are too large, or that the real one lacks, and can choose the wrong order.", "r²SCAN's large moments on Mn made several metals' volumes over 5% too large in our tests."], "caution": "Some of these results are doubtful; see the notes after them.", "values": {"magnetic_order": "antiferromagnetic", "kind_of_order_is_decided_in_this_method": false, "net_moment_μB_per_formula_unit": 0.0, "site_moments_μB": {"Mn2": [3.8, -3.8], "Mn1": [3.76, -3.76], "Mn3": [3.75, -3.75], "Ge": [0.12, -0.12]}, "list_of_orders": [{"order": "the ground state's order (spins opposed in all of the Mn3–Mn3 pairs at 2.65 Å, all of the Mn2–Mn3 pairs at 2.67 Å and all of the Mn1–Mn2 pairs at 2.70 Å)", "energy_meV_per_magnetic_atom": -216}, {"order": "spins opposed in none of the Mn3–Mn3 pairs at 2.65 Å, all of the Mn2–Mn3 pairs at 2.67 Å and all of the Mn1–Mn2 pairs at 2.70 Å", "energy_meV_per_magnetic_atom": -167}, {"order": "spins opposed in 2/3 of the Mn3–Mn3 pairs at 2.65 Å, none of the Mn2–Mn3 pairs at 2.67 Å and all of the Mn1–Mn2 pairs at 2.70 Å", "energy_meV_per_magnetic_atom": -130}, {"order": "parallel spins", "energy_meV_per_magnetic_atom": 0}]}, "structure": {"cell": {"a": 4.208, "b": 9.92, "c": 12.738}, "sites": [["Mn", "8h", 0, 0.3344, 0], ["Mn", "8i", 0, 0, 0.3316], ["Mn", "16m", 0, 0.1683, 0.1682], ["Ge", "4a", 0, 0, 0]], "relaxed_in": "r²SCAN", "starting_structure": "a calculated one from the Alexandria database"}, "ground_state": {"method": "r²SCAN", "program": "dft", "energy_above_hull_meV_per_atom": 28}, "notes_on_the_results": {"notes": ["By their coarse meshes of k-points, the list's energies can be several meV off.", "The magnetic order is undecided, since the lowest states are too close to rank with confidence. One of them has a net moment of 6.1 μB per formula unit, and the values are for another. Spins are opposed in all of the Mn3–Mn3 pairs at 2.65 Å and in all of the Mn2–Mn3 pairs at 2.67 Å. The spins form alternating (010) layers, 1.7 Å apart.", "This is the lowest state found from 71 collinear starts. The list's distances and energies, per Mn, are from rougher runs with fewer k-points, on one structure close to the final one. With the two compared states relaxed and with the full k-points, this state lies 33 meV per Mn below the state that parallel spins led to. Some spins of a parallel start turned over by themselves, so there is no relaxed parallel state to compare with. The list leaves out further states, from −123 up."]}}